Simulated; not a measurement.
{"formula": "ZrSnSe3S", "space_group": "Pmn2_1", "property": "spin–orbit splittings at the band edges", "method": {"name": "r²SCAN with spin–orbit coupling", "program": "dft", "known_error": "In our tests on 11 semiconductors with no atom heavier than tellurium, r²SCAN's split-off energies were typically 5% under the measured ones (in Carrier and Wei, arXiv:cond-mat/0403409), while its gaps are usually too narrow, and its spin splittings have had only one test against measurement (Sakano et al., arXiv:1205.3005)."}, "notes": ["The bands, and so the gap, were made self-consistent with spin–orbit coupling, with no atom moved."], "caution": "The crystal's structure or ground state is in some doubt; see the notes after the results.", "structure": {"cell": {"a": 3.757, "b": 6.654, "c": 12.349}, "sites": [["Zr", "2a", 0, 0.0731, 0], ["Sn", "2a", 0, 0.4392, 0.4728], ["Se", "2a", 0, 0.4261, 0.1111], ["Se", "2a", 0, 0.7475, 0.8572], ["Se", "2a", 0, 0.7767, 0.3587], ["S", "2a", 0, 0.0866, 0.6029]], "relaxed_in": "r²SCAN+rVV10", "starting_structure": "a calculated one from the Open Quantum Materials Database"}, "values": {"r²SCAN_gap_without_the_coupling_eV": 0.07, "r²SCAN_gap_with_the_coupling_eV": 0.0}, "ground_state": {"method": "r²SCAN+rVV10", "program": "dft", "energy_above_hull_meV_per_atom": 74, "magnetic_order": "none"}, "notes_on_the_results": {"notes": ["With the coupling any gap is under 0.05 eV in this functional, so there are no band edges to tell of.", "HSE06 with the coupling keeps a gap, of 0.33 eV.", "The remaining notes are on the crystal's structure and ground state.", "In r²SCAN+rVV10, a gap as narrow as this crystal's is often half the real one, or less.", "Spin–orbit coupling takes the ground state's density of states at the Fermi level from 0.00 to 0.04 per eV per atom."]}, "run_times": {"this_property": ["r²SCAN single point, 2 runs (12 atoms): 13 s (30 k-points) and 25 s (112 k-points) on 4 vCPUs (AMD EPYC).", "r²SCAN single point with band energies (12 atoms, 72 k-points, bands at 99 k-points): 18 s on 16 vCPUs (Intel Xeon).", "r²SCAN single point with band energies, 2 runs (12 atoms, 72 k-points): 19 s (bands at 7 k-points) and 22 s (bands at 8 k-points) on 4 vCPUs (AMD EPYC).", "r²SCAN+SOC single point with band energies (12 atoms, 60 k-points, with a search for the band edges over many further k-points): 70 s on 16 vCPUs (AMD EPYC).", "Together these used 29 vCPU-minutes."]}}